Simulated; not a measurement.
{"formula": "CuGaTe2", "space_group": "I-42d", "property": "relaxed structure and ground state", "method": {"name": "r²SCAN", "program": "dft", "spin_orbit_shift_from": {"band gap": "r²SCAN+SOC", "formation energy": "r²SCAN+SOC"}, "in_general": "The crystal is relaxed with density functional theory in a plane-wave PAW code, using r²SCAN, a meta-GGA functional, with spin. DFT starts from a learned potential's guess (PET-MAD or PET-OMat) where that lies near the starting structure, and from the starting structure too where the guess goes far. A few collinear magnetic orders are tried wherever a moment survives, and the relaxation keeps the starting symmetry unless such an order lowers it. All this is at 0 K, for perfectly ordered crystals, without zero-point energy, spin–orbit coupling, a Hubbard U or long-range dispersion forces."}, "values": {"volume_Å3_per_atom": 27.33, "density_g_per_cm3": 5.9, "formation_energy_eV_per_atom": -0.345, "cohesive_energy_eV_per_atom": 3.16, "band_gap_eV": 0.72, "least_direct_gap_eV": 0.72, "formation_energy_with_spin_orbit_eV_per_atom": -0.336, "band_gap_with_spin_orbit_eV": 0.55, "magnetic_order": "none"}, "structure": {"cell": {"a": 6.032, "c": 12.018}, "sites": [["Cu", "4a", 0, 0, 0], ["Ga", "4b", 0, 0, 0.5], ["Te", "8d", 0.2388, 0.25, 0.125]], "relaxed_in": "r²SCAN", "starting_structure": "a calculated one from the Materials Project", "before_relaxation": {"space_group": "I-42d", "cell": {"a": 6.025, "c": 12.025}, "sites": [["Cu", "4a", 0, 0, 0], ["Ga", "4b", 0, 0, 0.5], ["Te", "8d", 0.2386, 0.25, 0.125]]}}, "measured": ["Measured at an unlisted temperature: a = 5.994 Å and c = 11.910 Å (Hahn et al., Zeitschrift für anorganische und allgemeine Chemie 271, 153, 1953; COD 1542204). The relaxed volume is 2.2% larger. Only the cell is compared, since that entry's coordinates are uncertain."], "notes_on_the_results": {"notes": ["Relaxed CuGaTe₂: space group I-42d, 8 atoms in the primitive cell, 27.33 Å³ per atom, 5.90 g/cm³", "Neighbours: Cu has 4 Te at 2.57 Å [CuTe₄ tetrahedron]. Ga has 4 Te at 2.65 Å [GaTe₄ tetrahedron]. Te has 2 Cu at 2.57 Å and 2 Ga at 2.65 Å.", "Formation energy: −0.345 eV per atom, from fcc Cu (space group Fm-3m), α-Ga (space group Cmce) and trigonal Te (space group P3_121).", "Magnetism: no moments survive from a start with parallel spins.", "Band gap (r²SCAN): 0.72 eV, direct, at Γ.", "Band gap in r²SCAN, with spin–orbit coupling: 0.55 eV, against 0.72 eV without it. With it the gap is direct, or nearly so.", "In r²SCAN the coupling raises the formation energy by 0.009 eV per atom, to −0.336."]}, "run_times": {"this_calculation": ["r²SCAN single point, 4 runs (8 atoms): from 7 s (75 k-points) to 29 s (75 k-points, spin-polarised) on 4 vCPUs (AMD EPYC), summing to 58 s.", "r²SCAN relaxation (8 atoms, 5×5×5 k-mesh, 4 steps): 41 s on 4 vCPUs (AMD EPYC).", "r²SCAN single point with band energies, 2 runs (8 atoms, 5×5×5 k-mesh): 10 s (bands at 3 k-points) and 26 s (bands at 70 k-points) on 4 vCPUs (AMD EPYC).", "r²SCAN+SOC single point with band energies (8 atoms, 75 k-points, bands at 8 k-points): 58 s on 4 vCPUs (AMD EPYC).", "r²SCAN+SOC single point with band energies (8 atoms, 75 k-points, with a search for the band edges over many further k-points): 53 s on 16 vCPUs (AMD EPYC).", "Together these used 27 vCPU-minutes."]}}